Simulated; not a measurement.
{"formula": "LaCu9Al2", "space_group": "I4_1/amd", "property": "orbital make-up of the electronic states", "method": {"name": "r²SCAN, with Löwdin's projections of the states", "program": "our DFT code", "known_error": "In our tests on 61 crystals, our DFT code and VASP agreed within 0.05 eV on a centre and 1 point on a share nine times in ten, but another choice of orbitals often changes a share by 10 to 60% of itself, and typically moves a centre by 0.1 eV, or by 0.3 for an early metal's d and 0.7 for a metal's p."}, "notes": ["Our DFT code projects the states on free atoms' orbitals, made orthogonal by Löwdin's method, and our own script averages over energy, so counts and shares are approximate.", "A shell's centre is the mean energy of the middle 80% of its filled states, over all its element's atoms, and its marks are the means around their 10% and 90% points. Its count includes its share of the bonds, so a formally empty shell has one too.", "Energies are from the Fermi level, and states are counted down to −12 eV, or −17 for La 5d and Al 3p. A shell may have gaps between its marks, so its centre is a mean and needn't be a level. Weight in a distant band can pull a mark far out, and the centre too.", "Densities of states are of both spins, and are converged to about 5%, except beside narrow peaks and in dips. Those at the Fermi level are averaged over about 0.1 eV, so beside a steep edge they take in its tail.", "The rest of the states lies in shells that aren't named, such as most elements' outer s, or in no orbital, as between the atoms. Most metals' empty p shells aren't projected on, so their neighbours' counts and shares take in part of that weight.", "The d shell of La is wide enough to take in part of the neighbours' states, so its weight in the filled states and at the Fermi level can be too high.", "The f shell of La is empty in the free atom, so its count is mixed in from other states, and its weight in the filled states and at the Fermi level depends much on the projection."], "structure": {"origin_choice": 2, "cell": {"a": 10.116, "c": 6.624}, "sites": [["La", "4a", 0, 0.75, 0.125], ["Cu", "4b", 0, 0.25, 0.375], ["Cu", "32i", 0.1241, 0.041, 0.1855], ["Al", "8d", 0, 0, 0.5]], "relaxed_in": "r²SCAN", "starting_structure": "a calculated one from the Alexandria database"}, "values": {"filled_shells": {"La 5d": {"electrons_per_atom": 2.5, "centre_eV": -2.5, "lower_mark_eV": -5.7, "upper_mark_eV": -0.2}, "La 4f": {"electrons_per_atom": 0.2, "centre_eV": -2.21, "lower_mark_eV": -4.5, "upper_mark_eV": -0.2}, "Cu 3d": {"electrons_per_atom": 9.7, "centre_eV": -3.25, "lower_mark_eV": -4.5, "upper_mark_eV": -2.2}, "Al 3p": {"electrons_per_atom": 2.8, "centre_eV": -3.58, "lower_mark_eV": -6.9, "upper_mark_eV": -0.4}}, "states_at_the_fermi_level_per_eV_per_atom": 0.5, "mean_states_per_eV_per_atom_in_ranges_from_the_fermi_level": {"−1.5 to 0 eV": 0.4, "−0.3 to 0 eV": 0.43, "0 to 0.3 eV": 0.55, "0 to 1.5 eV": 0.34}, "shares_at_the_fermi_level_percent": {"Al 3p": 25, "La 5d": 22, "Cu 3d": 20, "La 4f": 2, "the rest": 31}, "states_at_the_fermi_level_per_eV_per_atom_of_its_element": {"La 5d": 1.33, "La 4f": 0.1, "Cu 3d": 0.13, "Al 3p": 0.74}}, "ground_state": {"method": "r²SCAN", "program": "our DFT code", "energy_above_hull_meV_per_atom": 33, "magnetic_order": "none"}, "notes_on_the_results": {"notes": ["Within 1.5 eV of the Fermi level the density of states, per eV and atom and averaged over about 0.1 eV, is highest (0.58) at +0.10 eV. It stays above half of that from −1.08 to +0.88 eV. Within 1.5 eV of the Fermi level it is lowest (0.19) at +1.10 eV."]}, "run_times": {"this_property": ["Our DFT code, r²SCAN single point with density of states (24 atoms, 7×7×7 k-mesh, 12×12×12 k-mesh for the density of states): 3.5 min on 16 vCPUs (Intel Xeon)."]}}